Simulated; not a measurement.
{"formula": "Li2BaAsH", "space_group": "Cmcm", "property": "spin–orbit splittings at the band edges", "method": {"name": "r²SCAN with spin–orbit coupling", "program": "dft", "known_error": "In our tests on 11 semiconductors with no atom heavier than tellurium, r²SCAN's split-off energies were typically 5% under the measured ones (in Carrier and Wei, arXiv:cond-mat/0403409), while its gaps are usually too narrow, and its spin splittings have had only one test against measurement (Sakano et al., arXiv:1205.3005)."}, "notes": ["The bands, and so the gap, were made self-consistent with spin–orbit coupling, with no atom moved.", "The crystal has an inversion, which with time reversal keeps every level twofold, so no band's spins are split.", "Coordinates of k are in the reciprocal axes of the conventional cell.", "The remaining notes are on the crystal's structure and ground state.", "The gap in r²SCAN is typically 20 to 30% too narrow, by our tests."], "values": {"r²SCAN_gap_without_the_coupling_eV": 1.51, "r²SCAN_gap_with_the_coupling_eV": 1.47, "valence_top_at": "zone-boundary point k = (0, 1, 0)", "conduction_bottom_at": "zone-boundary point k = (0, 1, 0)", "valence_spin_splitting_meV": 0, "valence_spin_splitting_coefficient_α_eV_Å": 0, "conduction_spin_splitting_meV": 0, "conduction_spin_splitting_coefficient_α_eV_Å": 0}, "structure": {"cell": {"a": 4.389, "b": 11.716, "c": 7.308}, "sites": [["Li", "8f", 0, 0.1675, 0.0635], ["Ba", "4c", 0, 0.4327, 0.25], ["As", "4c", 0, 0.7126, 0.25], ["H", "4a", 0, 0, 0]], "relaxed_in": "r²SCAN", "starting_structure": "a calculated one from the Alexandria database"}, "ground_state": {"method": "r²SCAN", "program": "dft", "energy_above_hull_meV_per_atom": 0, "magnetic_order": "none"}, "notes_on_the_results": {"notes": ["Without the coupling, neither edge is a threefold level that lies clear of the other bands, so no split-off energy is given."]}, "run_times": {"this_property": ["r²SCAN+SOC single point with band energies (10 atoms, 48 k-points, with a search for the band edges over many further k-points): 13 s on 16 vCPUs (Intel Xeon)."]}}